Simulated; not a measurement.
{"formula": "Sc3ZrCo2", "space_group": "Pmc2_1", "property": "optical response and colour of a metal", "method": {"name": "r²SCAN", "program": "dft", "known_error": "In our tests on 21 metals, its reflectance near 633 nm missed the measured one by 4 percentage points in the median, but by 19 to 28 in copper, TiN and AuAl₂, and in an earlier test by 38 in VN."}, "notes": ["The spectrum is that of independent particles, without local fields or spin–orbit coupling. The free electrons' damping isn't calculated, but taken as 0.1 eV. The transitions between bands are smeared by 0.1 eV, and their lifetimes, which would smooth peaks and dips, are left out.", "A reflectance is a flat surface's at normal incidence, and the colour is that of its mirror reflection in daylight. They and ε are means over polarisations. The film is free-standing and has that mean ε, and the sunlight is AM1.5G. The sphere is far smaller than the wavelength, and a value for a range is a mean over photon energy. The dip is the lowest clear local minimum from 390 to 750 nm, and its place is only rough.", "The lowest plasmon is taken as the first energy at which ε₁ rises through zero with an ε₂ under 2, or under 5 if that zero is sharp. The strongest peak of energy loss can lie far higher. Over 8 eV ε₁ often grazes zero, so the plasmon can be many eV wide, and another zero could have counted. Its energy hasn't been tested against measurement.", "The remaining notes are on the crystal's structure and ground state.", "r²SCAN puts the magnetic metals Cr, Fe and Co too low in energy beside many of their compounds, so one that has been made can seem unstable, most of all where that element is among its competing phases."], "structure": {"cell": {"a": 4.428, "b": 7.872, "c": 6.283}, "sites": [["Sc", "2a", 0, 0.0855, 0], ["Sc", "2a", 0, 0.3307, 0.377], ["Sc", "2b", 0.5, 0.1639, 0.6621], ["Zr", "2b", 0.5, 0.4199, 0.0362], ["Co", "2a", 0, 0.3459, 0.7899], ["Co", "2b", 0.5, 0.1667, 0.2481]], "relaxed_in": "r²SCAN", "starting_structure": "a calculated one from the Alexandria database"}, "values": {"unscreened_plasma_energy_of_free_electrons_eV": 2.28, "least_unscreened_plasma_energy_over_polarisations_eV": 1.81, "polarisation_of_plasmon_and_onset": "along a", "lowest_plasmon_eV": 13.81, "interband_onset_eV": null, "reflectance_percent": {"450 nm": 53, "550 nm": 51, "633 nm": 52, "650 nm": 52}, "permittivity_at_633_nm": {"ε1": 2.9, "ε2": 21}, "dip_in_reflectance": {"wavelength_nm": 570, "reflectance_percent": 50}, "interband_ε2": {"0.5 eV": 67, "0.75 eV": 40, "1 eV": 29, "1.25 eV": 26, "1.5 eV": 23, "2 eV": 20, "3 eV": 19, "5 eV": 8.0}, "colour_CIELAB": {"L*": 77, "a*": 1, "b*": -2, "C*": 2}, "sunlight_absorbed_by_an_opaque_piece_percent": 44, "daylight_through_a_10_nm_film_percent": 22, "width_of_hyperbolic_range_eV": 0.0, "absorption_of_a_small_sphere_in_water_um2_per_um3": {"400 to 700 nm": 12, "700 to 1350 nm": 5.4}, "mean_interband_ε2_from_800_to_2500_nm": 34}, "ground_state": {"method": "r²SCAN", "program": "dft", "energy_above_hull_meV_per_atom": 112, "magnetic_order": "none"}, "notes_on_the_results": {"notes": ["The free electrons' plasma energy is 2.28 eV (2.9 along a, 1.9 along b and 1.8 along c). The plasmon is given for light polarised along a, where the crystal conducts best. That polarisation's ε₁ first rises through zero at 1.32 eV, but with an ε₂ of 19 that is too damped to count as a plasmon. The lowest zero that is sharp, or has little loss, is the plasmon at 13.81 eV.", "For light polarised along a, the ε₂ of the transitions between bands is already over 1 at 0.3 eV, the lowest energy that is looked at, so no onset is given. A clear window, in which it stays under 1 just above the plasmon, is looked for only where the plasmon lies under 5 eV.", "At 633 nm, depending on the polarisation, it reflects 46% along a, 54% along b and 55% along c, a contrast of 9 points.", "The absorption of a small sphere of it in water has no strong, clear peak between 0.5 and 5 eV, but rises to 65 μm² per μm³ by 5 eV. The sphere's plasmon needs ε₁ near −3.5 and a small ε₂.", "From 0.62 eV to 1.32 eV, ε₁ is negative for one polarisation and positive for another, and that is the widest of several such stretches. But to count as hyperbolic it has to be larger in size than ε₂ in both, and no such range is 0.05 eV wide. Within that stretch it comes nearest at 1.04 eV, where ε is −13 + 23i along a, 9.0 + 28i along b and 5.9 + 33i along c."]}, "run_times": {"this_property": ["r²SCAN single point with independent-particle optics (12 atoms, 280 k-points, 140-point k-mesh for the optics, 206 bands, k·p interpolation between the k-points): 3.2 min on 4 vCPUs (AMD EPYC)."]}}